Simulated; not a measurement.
{"formula": "La2Cu2Zn", "space_group": "Cmmm", "property": "Bader charges", "method": {"name": "r²SCAN, with Bader's analysis of the density", "program": "our DFT code", "known_error": "In our tests on over 100 crystals, our DFT code's and VASP's mean charges of an element differed by 0.01 e in the median, and by about 0.3 e at most, in perchlorates, where our DFT code's match a calculation with all the electrons."}, "notes": ["A Bader charge is not an oxidation state: in a salt it's usually smaller, and in an alloy it also counts how the atoms share the space.", "Our own script averages the atoms' charges, and gives any maximum of the density on a bond between two like atoms of a non-metal or metalloid to those atoms.", "Electrons between the atoms, as in an electride, count as an atom's unless the density has a maximum there."], "values": {"mean_charges_e": {"La": 1.27, "Cu": -0.79, "Zn": -0.96}, "mean_basin_volumes_Å3": {"La": 24.1, "Cu": 19.9, "Zn": 26.4}}, "structure": {"cell": {"a": 4.093, "b": 14.441, "c": 3.865}, "sites": [["La", "4i", 0, 0.1221, 0], ["Cu", "4j", 0, 0.2977, 0.5], ["Zn", "2c", 0.5, 0, 0.5]], "relaxed_in": "r²SCAN", "starting_structure": "a calculated one, made by putting other elements into a structure from the Materials Project or the Crystallography Open Database and relaxing it with the learned potential PET-OMat"}, "ground_state": {"method": "r²SCAN", "program": "our DFT code", "energy_above_hull_meV_per_atom": 21, "magnetic_order": "none"}, "notes_on_the_results": {"notes": ["The remaining notes are on the crystal's structure and ground state.", "The crystal's relaxation began in space group C2/m with 10 atoms in the primitive cell, and ended within 0.03 Å of the higher symmetry of space group Cmmm."]}, "run_times": {"this_property": ["Our DFT code, r²SCAN single point with Bader charges (5 atoms, 792 k-points): 22 s on 4 vCPUs (AMD EPYC)."]}}